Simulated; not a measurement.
{"formula": "Sr2Cu6ZnAl", "space_group": "C2/m", "property": "orbital make-up of the electronic states", "method": {"name": "r²SCAN, with Löwdin's projections of the states", "program": "our DFT code", "known_error": "In our tests on 61 crystals, our DFT code and VASP agreed within 0.05 eV on a centre and 1 point on a share nine times in ten, but another choice of orbitals often changes a share by 10 to 60% of itself, and typically moves a centre by 0.1 eV, or by 0.3 for an early metal's d and 0.7 for a metal's p."}, "notes": ["Our DFT code projects the states on free atoms' orbitals, made orthogonal by Löwdin's method, and our own script averages over energy, so counts and shares are approximate.", "A shell's centre is the mean energy of the middle 80% of its filled states, over all its element's atoms, and its marks are the means around their 10% and 90% points. Its count includes its share of the bonds, so a formally empty shell has one too.", "In our tests against measurement (in arXiv:1505.05245 and arXiv:2007.11150), r²SCAN put the d states of Zn and Cd 1.6 to 3.2 eV too high.", "Energies are from the Fermi level, and states are counted down to −12 eV, or −17 for Zn 3d and Al 3p. A shell may have gaps between its marks, so its centre is a mean and needn't be a level. Weight in a distant band can pull a mark far out, and the centre too.", "Densities of states are of both spins, and are converged to about 5%, except beside narrow peaks and in dips. Those at the Fermi level are averaged over about 0.1 eV, so beside a steep edge they take in its tail.", "The empty d shell of Sr is projected on for the shares, and not for the counts.", "The d shell of Sr is wide enough to take in part of the neighbours' states, so its weight at the Fermi level can be too high."], "caution": "Some of these results are doubtful; see the notes after them.", "values": {"filled_shells": {"Cu 3d": {"electrons_per_atom": 9.8, "centre_eV": -3.15, "lower_mark_eV": -4.1, "upper_mark_eV": -2.3}, "Zn 3d": {"electrons_per_atom": 10.0, "centre_eV": -7.47, "lower_mark_eV": -7.7, "upper_mark_eV": -7.2}, "Al 3p": {"electrons_per_atom": 3.0, "centre_eV": -2.54, "lower_mark_eV": -5.4, "upper_mark_eV": -0.4}}, "states_at_the_fermi_level_per_eV_per_atom": 0.39, "mean_states_per_eV_per_atom_in_ranges_from_the_fermi_level": {"−1.5 to 0 eV": 0.37, "−0.3 to 0 eV": 0.44, "0 to 0.3 eV": 0.44, "0 to 1.5 eV": 0.46}, "shares_at_the_fermi_level_percent": {"Sr 4d": 29, "Al 3p": 17, "Cu 3d": 14, "the rest": 40}, "states_at_the_fermi_level_per_eV_per_atom_of_its_element": {"Sr 4d": 0.56, "Cu 3d": 0.093, "Zn 3d": 0.008, "Al 3p": 0.66}}, "structure": {"cell": {"a": 12.252, "b": 5.098, "c": 8.271, "beta": 132.51}, "sites": [["Sr", "4i", 0.2542, 0, 0.8148], ["Cu", "4i", 0.2499, 0, 0.4102], ["Cu", "8j", 0.0363, 0.247, 0.2885], ["Zn", "2a", 0, 0, 0], ["Al", "2d", 0, 0.5, 0.5]], "relaxed_in": "r²SCAN", "starting_structure": "a calculated one from the Alexandria database"}, "ground_state": {"method": "r²SCAN", "program": "our DFT code", "energy_above_hull_meV_per_atom": 73, "magnetic_order": "none"}, "notes_on_the_results": {"notes": ["Within 1.5 eV of the Fermi level the density of states, per eV and atom and averaged over about 0.1 eV, is highest (0.51) at +0.65 eV. Within 1.5 eV of the Fermi level it is lowest (0.29) at −1.05 eV.", "The rest of the states lies in shells that aren't named, such as most elements' outer s, or in no orbital, as between the atoms. At the Fermi level it is so large that the named shells are a poor description. Most metals' empty p shells aren't projected on, so their neighbours' counts and shares take in part of that weight."]}, "run_times": {"this_property": ["Our DFT code, r²SCAN single point with density of states, 2 runs (10 atoms, 8×8×8 k-mesh, 15×15×15 k-mesh for the density of states): 57 s each on 16 vCPUs (AMD EPYC).", "Of these, the runs added for the analysis of the shells (methods run: r²SCAN) used 15 vCPU-minutes.", "Of these, the runs added for the analysis of the Fermi level (methods run: r²SCAN) used 15 vCPU-minutes.", "A calculation may also rest on runs that weren't added for it."]}}